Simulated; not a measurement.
{"fragment": "Zn(C2H5)2", "formula": "ZnC4H10", "face": "Ni(111)", "about": "Part of a network of reactions for the thermal atomic layer deposition of Ni on itself. The slab was cut from the crystal at rev-vdW-DF2's lattice (a = 3.497 Å), and is 6.1 Å thick, with its lowest 50% of atoms held. It's a magnet in rev-vdW-DF2, with up to 0.7 μB on an atom, and the learned potentials that proposed its structures take no spin. In rev-vdW-DF2's tests of this slab with Cl, CO and an adatom, a finer k-mesh than the energies' moved an energy of adsorption by up to 0.01 eV (0.8%), a wider cell (where the site was the same) by 0.007 eV (0.4%), and more held layers by 0.01 eV (0.6%), where the percentages are of those energies' mean size. r²SCAN+rVV10 makes the clean slab a stronger magnet than rev-vdW-DF2 does (0.81 μB an atom against 0.65), and can stand apart on it: counted from CH₄ and H₂, it puts a C atom 0.48 eV higher, against at most 0.13 on the pure metals without spin.", "method": "Plane-wave PAW DFT. rev-vdW-DF2 made the structures and vibrations, from starts that learned potentials proposed, and r²SCAN+rVV10, optB88-vdW and RPBE are single points on those structures. optB88-vdW is close kin to rev-vdW-DF2, so their agreement shows little, and RPBE has no dispersion, so it binds large fragments too weakly. A star marks what is adsorbed. Each fragment is alone in its cell on a clean face, where a film that grows is crowded and rough. Energies are electronic, with no zero-point energy unless they say so. The slab is Ni64, with its lowest 32 atoms held, in a cell of 0.85 nm² by 22.5 Å, with a dipole correction. Its k-mesh is 2×2 shifted for structures and 3×3 shifted for energies, which are extrapolated from a Gaussian smearing of 0.2 eV. Each energy had a search for lower electronic states. rev-vdW-DF2's also tested for a magnet, and the other methods have spin only where it found one. Free molecules and solids were relaxed in rev-vdW-DF2 too, in cells and meshes of their own, and each method has one cutoff for them and the slab. Atoms count as bonded within 1.22 times the sum of their covalent radii plus 0.1 Å, and hollows of different stacking aren't told apart. Wavenumbers are with the slab held still, so by the reduced mass the stretch of a bond to one of its atoms is too low, by up to about half where that atom is much the lighter.", "search": "The learned potential PET-MAD relaxed 112 starts, which were made by bringing the free molecule down onto the face, and as that could put its centre on the slab, 72 more that were docked. It then tried 96 changes to the lowest. Another learned potential relaxed 144 more starts. DFT relaxed 2 of the proposed structures.", "known_errors": ["Against 9 binding energies of H, O and small molecules on Ru, Rh and Ir, derived from measurements, the mean absolute error was 0.33 eV (29% of the mean size) in rev-vdW-DF2, 0.49 (43%) in r²SCAN+rVV10, 0.33 (29%) in optB88-vdW and 0.29 (25%) in RPBE. In rev-vdW-DF2, all of them were too strong. RPBE's error is mostly that of NH₃ and two alkanes, which it binds too weakly or not at all. In rev-vdW-DF2, 7 differences between them of over 0.2 eV (0.61 on average) were 25% off, and 100% had the right sign. So rev-vdW-DF2 missed our pass mark (0.2 eV and 25%, with differences under 50% off and 85% right in sign). Trends between faces are barely tested. No measured case had a halogen, a precursor or a large ligand, or was on Mo or a compound.", "In all 26 whole reactions that were checked against tabulated enthalpies (of metal halides, carbonyls and RuO₄), all four methods put the way from the gaseous precursor to the film too far uphill, by a mean 1.6 to 1.9 eV a molecule (47% to 57% of the mean size). Their spread doesn't show this error, and how it's shared among the steps is unknown.", "A random 75 early fragments were searched again, about three times as hard and from another seed. In rev-vdW-DF2 that found a state over 0.1 eV lower (3% of a mean formation energy) in 6 of them, by at most 0.8 eV. The larger ones among them had had about 50 to 65 starts on PET-MAD, where later ones have 112."], "first_starts_that_became_something_else_on_PET-MAD": {"Zn(C2H5)* + C2H5*": 106}, "adsorption_energy_eV": {"reaction": "Zn(C2H5)2(g) → Zn(C2H5)2*", "rev-vdW-DF2": -1.15, "r²SCAN+rVV10": -1.48, "optB88-vdW": -1.2, "RPBE": 0.25, "range": "1.73 eV, 170% of their mean size (0.33 eV without RPBE)", "signs": "differ, but only by RPBE's"}, "formation_energy_eV": {"reaction": "Zn(solid) + 4 CH4(g) → Zn(C2H5)2* + 3 H2(g)", "rev-vdW-DF2": 2.6, "r²SCAN+rVV10": 2.74, "optB88-vdW": 2.51, "RPBE": 4.02, "range": "1.51 eV, 51% of their mean size (0.23 eV without RPBE)", "signs": "agree"}, "desorption": {"about": "Whole, by detailed balance with an ideal gas, assuming that every collision sticks with no barrier, on 15 sites a nm². It may react sooner. The adsorbate's atoms vibrate harmonically on a rigid slab, with imaginary modes and those under 50 cm⁻¹ raised to that, which understates the entropy of what is loosely bound.", "°C": [200, 300, 400], "rev-vdW-DF2_zero_point_change_on_adsorbing_eV": -0.07, "free_energy_of_adsorption_at_10_Pa_eV": {"rev-vdW-DF2": [0.07, 0.33, 0.58], "r²SCAN+rVV10": [-0.26, 0.0, 0.25], "optB88-vdW": [0.03, 0.28, 0.53]}, "log10_rate_constant_per_s": {"rev-vdW-DF2": [4.7, 6.7, 8.2], "r²SCAN+rVV10": [1.1, 3.8, 5.7], "optB88-vdW": [4.1, 6.3, 7.8], "range": [3.6, 2.9, 2.5]}, "unbound_at_this_structure_or_too_weakly_bound_for_a_rate_in": ["RPBE"]}, "in_rev-vdW-DF2": {"bonded": "Zn to 4 Ni", "bonds_to_the_slab_Å": {"Zn1–Ni(s)": [2.44, 2.44, 2.73, 2.74]}, "own_bonds_Å": {"Zn1–C2": 2.03, "C2–C5": 1.53, "Zn1–C9": 2.03, "C9–C12": 1.53}, "bader_charge_e": 0.01, "bader_charges_e": {"Zn1": 0.64, "C2": -0.32, "C5": 0.03, "C9": -0.32, "C12": 0.03}, "work_function_eV": {"clean": 5.33, "with_it": 4.4}, "d_band_centre_of_the_bonded_atoms_when_clean_eV": -1.46, "moment_of_the_cell_μB": {"clean": 41.45, "with_it": 40.94}, "largest_move_of_a_slab_atom_Å": 0.22, "wavenumbers_cm-1": "34 63 70 83 86 90 121 130 145 145 209 224 245 394 435 493 550 861 876 938 947 977 981 1144 1147 1172 1179 1346 1348 1357 1358 1427 1428 1431 1436 2613 2616 2901 2903 2924 2926 2951 2952 2979 2979", "structure_Å": "Zn1 0.00 0.00 1.98; C2 -0.08 1.93 2.61; H3 0.16 2.83 1.96; H4 0.80 1.91 3.28; C5 -1.39 2.19 3.35; H6 -1.38 3.17 3.86; H7 -1.60 1.42 4.11; H8 -2.25 2.20 2.65; C9 0.08 -1.93 2.61; H10 -0.15 -2.82 1.95; H11 -0.80 -1.92 3.27; C12 1.40 -2.19 3.35; H13 2.25 -2.20 2.65; H14 1.60 -1.43 4.11; H15 1.38 -3.18 3.85; Ni(s) 0.00 -2.07 0.20; Ni(s) -1.30 0.02 -0.08; Ni(s) 1.30 0.02 -0.08; Ni(s) 0.00 2.10 0.21"}, "doubts": ["Some of these results are doubtful; see the notes after them."], "notes_on_the_results": {"doubts": ["In DFT 1 of its 2 starts didn't stay whole, and the lowest of those became Zn(C2H5)* + C2H5*, so this minimum may be a high and short-lived one, whose energy is no guide to how strongly the face binds it."]}, "run_times": ["a search for a fragment's poses with the learned potential PET-MAD (79 atoms): 1,932 s on 16 vCPUs (AMD EPYC).", "relaxations with a learned potential, and not DFT (79 atoms): 51 s on one shared H100.", "rev-vdW-DF2 relaxation of a slab, 3 runs (64 to 79 atoms): 78 to 743 s each on 16 vCPUs (AMD EPYC, Intel Xeon).", "rev-vdW-DF2 single point on a slab, with a search for lower electronic states, 3 runs (64 to 79 atoms): 145 to 189 s each on 16 vCPUs (AMD EPYC, Intel Xeon).", "r²SCAN+rVV10 single point on a slab, with a search for lower electronic states, 2 runs (64 to 79 atoms): 550 to 552 s each on 16 vCPUs (Intel Xeon).", "optB88-vdW single point on a slab, with a search for lower electronic states, 2 runs (64 to 79 atoms): 158 to 760 s each on 16 vCPUs (AMD EPYC, Intel Xeon).", "RPBE single point on a slab, with a search for lower electronic states, 2 runs (64 to 79 atoms): 266 to 316 s each on 16 vCPUs (Intel Xeon).", "rev-vdW-DF2 force constants of an adsorbate by finite differences in the DFT code, 3 runs (79 atoms): 482 to 667 s each on 16 vCPUs (AMD EPYC)."]}